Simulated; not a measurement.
{"material": "amorphous B₀.₆Ba₀.₄O₁.₁₁N₀.₁₂ on Si", "family": "amorphous insulators on silicon, germanium and other cubic channels", "design": {"channel": "Si", "host": "B", "guest": "Ba", "share": 0.4, "nitrogen": 0.1}, "what": "one periodic stack of amorphous B₀.₆Ba₀.₄O₁.₁₁N₀.₁₂ and Si(001), with two interfaces", "formula": "Ba23B35N9O78Si88", "method": "A stack is periodic, with two abrupt interfaces on Si(001), and has no native oxide, interlayer, hydrogen or fixed charge. The insulator has just enough extra anions to take the electrons of the faces' cut bonds. The insulator was melted and quenched between the faces by the learned potential PET-MAD, with every mass set to 25 u, under restraints that keep the channel whole, its back bonds free of anions, the anions apart and the film unpolarised. Then r²SCAN relaxed it for up to about eight steps at one k-point, with the channel's inner planes held, and lined up the two sides by the potentials at their atoms. The insulator's edges are medians over 6 cells of the glass alone, which PET-MAD quenched and r²SCAN relaxed. They are from PBE0 with 1/ε∞ of exact exchange, in one snapshot of PET-MAD's zero-point and 300 K vibrations. The channel's edges are HSE06's at r²SCAN's lattice, with the valence edge raised as spin–orbit coupling raises r²SCAN's. The code is our DFT code, but for the channel's lattice and spin–orbit shift and the glass's ε∞, which are VASP's.", "check_against_measurements": {"summary": "This method failed its check, against internal photoemission from one group on 12 channels and photoemission from seven groups on silicon. Between channels, a change in the insulator's conduction edge over the channel's valence edge was 0.68 eV off (root mean square), where 0.5 was allowed and predicting no change gives 0.70. A change of insulator was 0.69 eV off for electrons, against 0.64, and 0.87 for holes, against 0.92. Without silica, both were about twice as far off as predicting no change. Against internal photoemission, the conduction edges of insulators other than silica lay 0.5 eV too low on silicon, on average, and 0.5 eV too high on germanium. Barriers for holes were 0.7 eV too high on average, and Al₂O₃'s and HfO₂'s on silicon 0.9 to 2.3 eV too high. Nine of the alloy channels weren't compared, SiGe among them. The channel's gap, which the barrier for electrons subtracts, is unchecked, as are the density, the permittivity and the bonds.", "properties": {}}, "caveats": ["The potential feels no long-range field, and it sets where the ions near the interface end up, and so the interface's dipole. Melting eight pairs again in r²SCAN moved their mean barriers by up to 0.7 eV, and the standard errors leave that out.", "A stack has a gap if r²SCAN gives it over 0.3 eV at its one k-point. The others are averaged in, and the mean is unsound if they are the majority.", "By our own rule, a cell is partly crystallised if its cations' strongest Bragg peak is over half a perfect crystal's. Glassy ones have 0.15 to 0.4 of it, and some lie between.", "The hybrid's gaps of these glasses can miss those of real films by about 2 eV either way. Silica's is 9.9 eV against a measured 8.9 (Afanas'ev and Stesmans, 2000)."], "this_stack": {"electron_barrier_ev": 2.435, "hole_barrier_ev": 2.962, "r2scan_gap_at_one_k_point_ev": 1.11}, "mean_of_all_stacks": {"electron_barrier_ev": 1.797, "hole_barrier_ev": 3.6, "percent_with_a_gap": 90.0}, "partly_crystallised": false, "strongest_bragg_peak_of_the_cations": 0.121, "mean_atom_of_the_channel_faces": {"bonds_to_insulator_anions": 2.0, "bonds_to_insulator_cations": 0.0, "bonds_along_the_face": 0.0, "share_with_under_four_bonds": 0.0}, "largest_force_left_ev_angstrom": 1.083, "quench_ps": 13.8, "structure_from_learned_potential": {"lattice_angstrom": [[10.88, 0.0, 0.0], [0.0, 10.88, 0.0], [0.0, 0.0, 37.954]], "sites_fractional": [["Si", 0.0156, 0.0262, 0.3543], ["Si", 0.2251, 0.2249, 0.3602], ["Si", 0.9779, 0.4833, 0.3559], ["Si", 0.2655, 0.7576, 0.3532], ["Si", 0.4674, 0.9683, 0.3659], ["Si", 0.7793, 0.273, 0.3595], ["Si", 0.526, 0.5314, 0.3636], ["Si", 0.7306, 0.7362, 0.3563], ["Si", 0.1271, 0.3731, 0.3234], ["Si", 0.3717, 0.1171, 0.3259], ["Si", 0.1231, 0.8759, 0.3216], ["Si", 0.3839, 0.6196, 0.3219], ["Si", 0.6261, 0.3795, 0.3266], ["Si", 0.875, 0.1339, 0.3202], ["Si", 0.6186, 0.8827, 0.3251], ["Si", 0.8688, 0.6237, 0.321], ["Si", 0.0031, 0.2543, 0.2855], ["Si", 0.2514, 0.0005, 0.2865], ["Si", 0.9977, 0.7495, 0.2866], ["Si", 0.2517, 0.4983, 0.2873], ["Si", 0.4987, 0.2491, 0.2901], ["Si", 0.7477, 0.0009, 0.2877], ["Si", 0.5028, 0.753, 0.2869], ["Si", 0.7451, 0.4963, 0.2864], ["Si", 0.125, 0.125, 0.2508], ["Si", 0.375, 0.375, 0.2508], ["Si", 0.125, 0.625, 0.2508], ["Si", 0.375, 0.875, 0.2508], ["Si", 0.625, 0.125, 0.2508], ["Si", 0.875, 0.375, 0.2508], ["Si", 0.625, 0.625, 0.2508], ["Si", 0.875, 0.875, 0.2508], ["Si", 0.0, 0.0, 0.215], ["Si", 0.25, 0.25, 0.215], ["Si", 0.0, 0.5, 0.215], ["Si", 0.25, 0.75, 0.215], ["Si", 0.5, 0.0, 0.215], ["Si", 0.75, 0.25, 0.215], ["Si", 0.5, 0.5, 0.215], ["Si", 0.75, 0.75, 0.215], ["Si", 0.125, 0.375, 0.1792], ["Si", 0.375, 0.125, 0.1792], ["Si", 0.125, 0.875, 0.1792], ["Si", 0.375, 0.625, 0.1792], ["Si", 0.625, 0.375, 0.1792], ["Si", 0.875, 0.125, 0.1792], ["Si", 0.625, 0.875, 0.1792], ["Si", 0.875, 0.625, 0.1792], ["Si", 0.0, 0.25, 0.1433], ["Si", 0.25, 0.0, 0.1433], ["Si", 0.0, 0.75, 0.1433], ["Si", 0.25, 0.5, 0.1433], ["Si", 0.5, 0.25, 0.1433], ["Si", 0.75, 0.0, 0.1433], ["Si", 0.5, 0.75, 0.1433], ["Si", 0.75, 0.5, 0.1433], ["Si", 0.125, 0.125, 0.1075], ["Si", 0.375, 0.375, 0.1075], ["Si", 0.125, 0.625, 0.1075], ["Si", 0.375, 0.875, 0.1075], ["Si", 0.625, 0.125, 0.1075], ["Si", 0.875, 0.375, 0.1075], ["Si", 0.625, 0.625, 0.1075], ["Si", 0.875, 0.875, 0.1075], ["Si", 0.9971, 0.998, 0.0688], ["Si", 0.248, 0.2543, 0.0719], ["Si", 0.9998, 0.5006, 0.0709], ["Si", 0.2514, 0.755, 0.0696], ["Si", 0.4937, 0.0013, 0.0721], ["Si", 0.7522, 0.248, 0.0711], ["Si", 0.4933, 0.5052, 0.0717], ["Si", 0.7559, 0.7511, 0.0717], ["Si", 0.1269, 0.3781, 0.0342], ["Si", 0.3683, 0.1281, 0.0363], ["Si", 0.1267, 0.8763, 0.0314], ["Si", 0.3804, 0.6345, 0.0323], ["Si", 0.6207, 0.3771, 0.0393], ["Si", 0.8704, 0.1243, 0.0311], ["Si", 0.6254, 0.878, 0.0384], ["Si", 0.8845, 0.6321, 0.0342], ["Si", 0.0183, 0.2373, 0.9979], ["Si", 0.2282, 0.0317, 0.9974], ["Si", 0.0285, 0.7299, 0.9935], ["Si", 0.2375, 0.5214, 0.9987], ["Si", 0.5113, 0.2397, 0.0035], ["Si", 0.705, 0.0231, 0.9991], ["Si", 0.5465, 0.7321, 0.9993], ["Si", 0.7356, 0.5132, 0.006], ["O", 0.7994, 0.0974, 0.8696], ["O", 0.708, 0.6651, 0.6161], ["Ba", 0.7341, 0.3953, 0.7746], ["O", 0.3943, 0.6034, 0.4834], ["O", 0.1477, 0.1354, 0.4635], ["O", 0.7393, 0.2103, 0.3955], ["B", 0.6677, 0.2283, 0.5068], ["B", 0.6882, 0.9746, 0.6682], ["B", 0.5662, 0.4988, 0.5662], ["O", 0.7146, 0.5721, 0.885], ["O", 0.4211, 0.989, 0.8002], ["O", 0.4176, 0.7734, 0.7389], ["O", 0.2764, 0.223, 0.7465], ["B", 0.3599, 0.5627, 0.5129], ["Ba", 0.2611, 0.5419, 0.6113], ["N", 0.0047, 0.1935, 0.87], ["Ba", 0.5232, 0.2486, 0.4226], ["B", 0.888, 0.161, 0.8517], ["O", 0.6114, 0.1376, 0.9877], ["B", 0.0245, 0.8198, 0.8307], ["O", 0.2659, 0.7085, 0.8695], ["N", 0.9518, 0.8111, 0.798], ["B", 0.5341, 0.6187, 0.8107], ["O", 0.8262, 0.619, 0.7812], ["O", 0.9827, 0.7798, 0.9564], ["B", 0.0782, 0.6723, 0.3944], ["N", 0.1089, 0.0865, 0.7247], ["O", 0.727, 0.2207, 0.7238], ["Ba", 0.0506, 0.2231, 0.6477], ["O", 0.3654, 0.8552, 0.3676], ["Ba", 0.9267, 0.1798, 0.4394], ["O", 0.4569, 0.431, 0.9187], ["O", 0.1531, 0.8322, 0.8269], ["Ba", 0.0766, 0.628, 0.9038], ["Ba", 0.5614, 0.2038, 0.9035], ["O", 0.4248, 0.1631, 0.6038], ["B", 0.8823, 0.3891, 0.9517], ["O", 0.3374, 0.9954, 0.5289], ["B", 0.4054, 0.4038, 0.9491], ["O", 0.3036, 0.9929, 0.9627], ["Ba", 0.8353, 0.6575, 0.5496], ["O", 0.4858, 0.9642, 0.7071], ["B", 0.0228, 0.5888, 0.4821], ["O", 0.0191, 0.7788, 0.4032], ["B", 0.1362, 0.4955, 0.701], ["O", 0.6376, 0.8639, 0.9077], ["Ba", 0.5522, 0.7556, 0.4516], ["N", 0.8778, 0.1913, 0.8138], ["O", 0.0546, 0.8137, 0.5452], ["Ba", 0.2556, 0.4242, 0.7878], ["B", 0.4528, 0.8682, 0.7234], ["O", 0.3584, 0.8801, 0.4456], ["O", 0.7521, 0.9212, 0.691], ["O", 0.4749, 0.4885, 0.401], ["O", 0.1105, 0.1275, 0.372], ["O", 0.4829, 0.7156, 0.6235], ["B", 0.164, 0.1733, 0.7501], ["N", 0.0913, 0.206, 0.7811], ["Ba", 0.6808, 0.239, 0.6089], ["B", 0.9874, 0.2012, 0.798], ["B", 0.1311, 0.8034, 0.5702], ["O", 0.5334, 0.2492, 0.7804], ["B", 0.7899, 0.5091, 0.9022], ["O", 0.2508, 0.6481, 0.8082], ["O", 0.6378, 0.615, 0.9892], ["O", 0.3041, 0.4684, 0.9628], ["B", 0.7654, 0.3087, 0.6995], ["O", 0.913, 0.9608, 0.47], ["Ba", 0.4823, 0.6622, 0.8967], ["B", 0.3304, 0.2183, 0.6226], ["B", 0.2652, 0.1775, 0.4627], ["O", 0.2532, 0.3028, 0.6061], ["B", 0.4007, 0.9894, 0.4339], ["B", 0.29, 0.0152, 0.9256], ["Ba", 0.3587, 0.2545, 0.5446], ["O", 0.3059, 0.2896, 0.4741], ["O", 0.9356, 0.9685, 0.3885], ["O", 0.5217, 0.5187, 0.7945], ["B", 0.231, 0.7227, 0.8355], ["O", 0.8871, 0.3758, 0.3717], ["O", 0.2103, 0.7913, 0.5941], ["Ba", 0.7395, 0.8689, 0.8461], ["O", 0.7186, 0.2296, 0.4769], ["B", 0.9643, 0.4483, 0.5915], ["B", 0.9897, 0.875, 0.6608], ["B", 0.8891, 0.7108, 0.7892], ["Ba", 0.9599, 0.9993, 0.9198], ["O", 0.8002, 0.4196, 0.978], ["B", 0.0571, 0.304, 0.8676], ["O", 0.285, 0.284, 0.3942], ["O", 0.9683, 0.2985, 0.9604], ["N", 0.4969, 0.0062, 0.4075], ["O", 0.717, 0.9486, 0.9611], ["O", 0.2255, 0.9201, 0.6898], ["Ba", 0.3802, 0.9498, 0.6347], ["O", 0.109, 0.643, 0.466], ["Ba", 0.8449, 0.0327, 0.7445], ["O", 0.4418, 0.2311, 0.841], ["O", 0.2012, 0.6802, 0.3869], ["O", 0.939, 0.5339, 0.4983], ["N", 0.1589, 0.5321, 0.7329], ["Ba", 0.87, 0.5515, 0.6632], ["O", 0.7536, 0.4313, 0.7095], ["O", 0.1131, 0.4052, 0.8644], ["B", 0.8417, 0.8748, 0.4787], ["O", 0.9951, 0.9807, 0.6472], ["O", 0.1311, 0.6176, 0.9836], ["Ba", 0.1622, 0.9011, 0.4814], ["O", 0.1837, 0.9831, 0.9099], ["O", 0.5407, 0.8047, 0.961], ["O", 0.9729, 0.8162, 0.8633], ["N", 0.8769, 0.4449, 0.9183], ["O", 0.6121, 0.2269, 0.5359], ["O", 0.6155, 0.5625, 0.5424], ["O", 0.8031, 0.7928, 0.3918], ["O", 0.8123, 0.2794, 0.6672], ["O", 0.3079, 0.1787, 0.6565], ["Ba", 0.4693, 0.198, 0.7112], ["O", 0.6288, 0.6415, 0.3736], ["Ba", 0.2625, 0.4746, 0.4328], ["B", 0.4876, 0.2352, 0.8104], ["O", 0.985, 0.7695, 0.6748], ["O", 0.519, 0.4322, 0.5899], ["B", 0.5313, 0.9733, 0.7916], ["O", 0.645, 0.9597, 0.7855], ["O", 0.3847, 0.067, 0.9077], ["N", 0.896, 0.3525, 0.5972], ["O", 0.5513, 0.7122, 0.8299], ["O", 0.0237, 0.5587, 0.3924], ["Ba", 0.2479, 0.0556, 0.8475], ["B", 0.595, 0.6899, 0.6197], ["B", 0.4358, 0.9424, 0.5193], ["O", 0.1161, 0.1287, 0.9851], ["O", 0.532, 0.8874, 0.5103], ["O", 0.3632, 0.0979, 0.4516], ["O", 0.625, 0.0282, 0.6447], ["B", 0.6323, 0.8727, 0.9422], ["O", 0.7755, 0.785, 0.4871], ["O", 0.0226, 0.5529, 0.5891], ["Ba", 0.1788, 0.7595, 0.7503], ["B", 0.1708, 0.0075, 0.705], ["B", 0.9166, 0.8452, 0.3944], ["O", 0.3199, 0.5164, 0.5411], ["O", 0.1086, 0.4639, 0.6688], ["O", 0.4501, 0.3025, 0.9685]]}, "structure_after_r2scan": {"lattice_angstrom": [[10.88, 0.0, 0.0], [0.0, 10.88, 0.0], [0.0, 0.0, 37.954]], "sites_fractional": [["Si", 0.0181, 0.0257, 0.3541], ["Si", 0.2261, 0.2254, 0.3607], ["Si", 0.9803, 0.4824, 0.356], ["Si", 0.2681, 0.7578, 0.3531], ["Si", 0.4698, 0.9684, 0.3649], ["Si", 0.7816, 0.2719, 0.3599], ["Si", 0.5279, 0.5295, 0.3632], ["Si", 0.7326, 0.7342, 0.3561], ["Si", 0.1286, 0.3732, 0.3237], ["Si", 0.3726, 0.1176, 0.3263], ["Si", 0.1245, 0.8747, 0.3216], ["Si", 0.3853, 0.6193, 0.322], ["Si", 0.6278, 0.378, 0.3269], ["Si", 0.8765, 0.1332, 0.3205], ["Si", 0.6213, 0.8819, 0.3252], ["Si", 0.8716, 0.6231, 0.3212], ["Si", 0.0037, 0.2547, 0.2856], ["Si", 0.2521, 0.0011, 0.2866], ["Si", 0.9986, 0.7498, 0.2864], ["Si", 0.2523, 0.4988, 0.2872], ["Si", 0.499, 0.2491, 0.2899], ["Si", 0.7489, 0.0009, 0.2875], ["Si", 0.5038, 0.7531, 0.2868], ["Si", 0.7459, 0.4962, 0.2865], ["Si", 0.125, 0.125, 0.2508], ["Si", 0.375, 0.375, 0.2508], ["Si", 0.125, 0.625, 0.2508], ["Si", 0.375, 0.875, 0.2508], ["Si", 0.625, 0.125, 0.2508], ["Si", 0.875, 0.375, 0.2508], ["Si", 0.625, 0.625, 0.2508], ["Si", 0.875, 0.875, 0.2508], ["Si", 0.0, 0.0, 0.215], ["Si", 0.25, 0.25, 0.215], ["Si", 0.0, 0.5, 0.215], ["Si", 0.25, 0.75, 0.215], ["Si", 0.5, 0.0, 0.215], ["Si", 0.75, 0.25, 0.215], ["Si", 0.5, 0.5, 0.215], ["Si", 0.75, 0.75, 0.215], ["Si", 0.125, 0.375, 0.1792], ["Si", 0.375, 0.125, 0.1792], ["Si", 0.125, 0.875, 0.1792], ["Si", 0.375, 0.625, 0.1792], ["Si", 0.625, 0.375, 0.1792], ["Si", 0.875, 0.125, 0.1792], ["Si", 0.625, 0.875, 0.1792], ["Si", 0.875, 0.625, 0.1792], ["Si", 0.0, 0.25, 0.1433], ["Si", 0.25, 0.0, 0.1433], ["Si", 0.0, 0.75, 0.1433], ["Si", 0.25, 0.5, 0.1433], ["Si", 0.5, 0.25, 0.1433], ["Si", 0.75, 0.0, 0.1433], ["Si", 0.5, 0.75, 0.1433], ["Si", 0.75, 0.5, 0.1433], ["Si", 0.125, 0.125, 0.1075], ["Si", 0.375, 0.375, 0.1075], ["Si", 0.125, 0.625, 0.1075], ["Si", 0.375, 0.875, 0.1075], ["Si", 0.625, 0.125, 0.1075], ["Si", 0.875, 0.375, 0.1075], ["Si", 0.625, 0.625, 0.1075], ["Si", 0.875, 0.875, 0.1075], ["Si", 0.9969, 0.9972, 0.0691], ["Si", 0.2498, 0.2518, 0.0721], ["Si", 0.0022, 0.4979, 0.071], ["Si", 0.252, 0.7535, 0.0698], ["Si", 0.496, 0.998, 0.0727], ["Si", 0.7522, 0.2474, 0.0712], ["Si", 0.4947, 0.5043, 0.0718], ["Si", 0.7579, 0.7484, 0.0718], ["Si", 0.1301, 0.375, 0.0342], ["Si", 0.3672, 0.1199, 0.0374], ["Si", 0.1239, 0.8724, 0.0322], ["Si", 0.3818, 0.6334, 0.0322], ["Si", 0.6192, 0.3737, 0.0391], ["Si", 0.8706, 0.1232, 0.0312], ["Si", 0.6271, 0.8748, 0.0387], ["Si", 0.8831, 0.6252, 0.0344], ["Si", 0.0203, 0.2339, 0.9984], ["Si", 0.2261, 0.0255, 0.9984], ["Si", 0.0266, 0.7233, 0.995], ["Si", 0.2414, 0.5181, 0.9986], ["Si", 0.5071, 0.233, 0.0052], ["Si", 0.705, 0.0216, 0.9998], ["Si", 0.549, 0.7294, 0.9995], ["Si", 0.7347, 0.5074, 0.0053], ["O", 0.7794, 0.0845, 0.872], ["O", 0.7189, 0.6586, 0.6196], ["Ba", 0.692, 0.4167, 0.776], ["O", 0.4153, 0.6028, 0.4849], ["O", 0.1543, 0.139, 0.4653], ["O", 0.7438, 0.2101, 0.3963], ["B", 0.6772, 0.2105, 0.5098], ["B", 0.7196, 0.9471, 0.66], ["B", 0.5921, 0.4854, 0.5691], ["O", 0.7377, 0.5767, 0.8821], ["O", 0.3975, 0.9543, 0.7928], ["O", 0.4594, 0.7512, 0.732], ["O", 0.2433, 0.1963, 0.7592], ["B", 0.3851, 0.5621, 0.5149], ["Ba", 0.2807, 0.5383, 0.6158], ["N", 0.9881, 0.1728, 0.8689], ["Ba", 0.5283, 0.2457, 0.424], ["B", 0.8624, 0.1534, 0.8533], ["O", 0.6091, 0.1342, 0.9882], ["B", 0.0437, 0.7907, 0.8332], ["O", 0.2804, 0.679, 0.8765], ["N", 0.9862, 0.7836, 0.7988], ["B", 0.4608, 0.6114, 0.8154], ["O", 0.813, 0.6304, 0.7845], ["O", 0.9782, 0.7683, 0.9576], ["B", 0.0821, 0.6707, 0.3943], ["N", 0.0816, 0.0895, 0.724], ["O", 0.6756, 0.2337, 0.7255], ["Ba", 0.0612, 0.2237, 0.6541], ["O", 0.3664, 0.8567, 0.3673], ["Ba", 0.9293, 0.1634, 0.4406], ["O", 0.4661, 0.4085, 0.9209], ["O", 0.1752, 0.7978, 0.832], ["Ba", 0.0834, 0.6163, 0.9084], ["Ba", 0.5704, 0.1633, 0.9058], ["O", 0.4391, 0.1604, 0.6092], ["B", 0.8836, 0.3857, 0.9513], ["O", 0.3648, 0.0009, 0.5297], ["B", 0.4046, 0.3919, 0.9503], ["O", 0.3016, 0.9833, 0.9639], ["Ba", 0.8593, 0.6517, 0.5553], ["O", 0.5149, 0.9482, 0.7011], ["B", 0.0388, 0.5972, 0.4836], ["O", 0.0208, 0.7766, 0.402], ["B", 0.1522, 0.4996, 0.7064], ["O", 0.6581, 0.847, 0.9087], ["Ba", 0.5694, 0.7585, 0.4504], ["N", 0.8371, 0.2027, 0.8179], ["O", 0.0783, 0.8056, 0.5473], ["Ba", 0.2345, 0.406, 0.793], ["B", 0.4913, 0.8478, 0.7168], ["O", 0.3708, 0.8752, 0.4456], ["O", 0.7858, 0.9137, 0.6854], ["O", 0.4783, 0.4857, 0.4008], ["O", 0.1121, 0.1265, 0.3723], ["O", 0.4937, 0.7041, 0.6288], ["B", 0.1231, 0.1704, 0.7534], ["N", 0.0306, 0.2241, 0.7761], ["Ba", 0.6914, 0.2277, 0.6152], ["B", 0.9386, 0.2167, 0.7981], ["B", 0.1572, 0.7951, 0.5716], ["O", 0.5058, 0.247, 0.7849], ["B", 0.8055, 0.508, 0.9003], ["O", 0.3142, 0.6416, 0.8147], ["O", 0.638, 0.6111, 0.9889], ["O", 0.3069, 0.47, 0.9616], ["B", 0.7504, 0.3047, 0.7033], ["O", 0.9311, 0.9405, 0.4695], ["Ba", 0.5012, 0.6377, 0.9013], ["B", 0.3421, 0.215, 0.6273], ["B", 0.2731, 0.1769, 0.4638], ["O", 0.2684, 0.3014, 0.6105], ["B", 0.4071, 0.9864, 0.4334], ["B", 0.286, 0.9941, 0.9266], ["Ba", 0.3772, 0.2561, 0.5486], ["O", 0.3208, 0.2863, 0.4751], ["O", 0.9368, 0.9672, 0.3879], ["O", 0.4836, 0.5064, 0.7995], ["B", 0.2611, 0.7035, 0.8427], ["O", 0.8881, 0.3764, 0.3715], ["O", 0.2393, 0.7842, 0.5947], ["Ba", 0.7325, 0.8181, 0.8426], ["O", 0.7222, 0.2096, 0.4791], ["B", 0.9843, 0.4443, 0.5957], ["B", 0.0272, 0.8681, 0.6477], ["B", 0.9024, 0.7009, 0.7897], ["Ba", 0.9439, 0.9757, 0.917], ["O", 0.795, 0.4184, 0.9756], ["B", 0.0453, 0.2809, 0.8658], ["O", 0.284, 0.285, 0.395], ["O", 0.9686, 0.2962, 0.9616], ["N", 0.5001, 0.006, 0.4065], ["O", 0.7183, 0.9506, 0.9611], ["O", 0.2368, 0.9275, 0.7009], ["Ba", 0.3921, 0.9442, 0.6363], ["O", 0.1191, 0.6532, 0.4655], ["Ba", 0.8213, 0.0579, 0.7396], ["O", 0.4429, 0.1902, 0.8464], ["O", 0.2053, 0.6797, 0.3867], ["O", 0.9615, 0.5386, 0.5012], ["N", 0.1751, 0.5372, 0.7383], ["Ba", 0.8834, 0.5461, 0.6661], ["O", 0.7581, 0.429, 0.7104], ["O", 0.1087, 0.3776, 0.8615], ["B", 0.8612, 0.8562, 0.4805], ["O", 0.0492, 0.9785, 0.6395], ["O", 0.1327, 0.6137, 0.9846], ["Ba", 0.1819, 0.9044, 0.484], ["O", 0.175, 0.9704, 0.9121], ["O", 0.5463, 0.8019, 0.961], ["O", 0.9833, 0.7935, 0.8643], ["N", 0.8867, 0.4405, 0.9177], ["O", 0.6279, 0.214, 0.5398], ["O", 0.6445, 0.5464, 0.5454], ["O", 0.8039, 0.792, 0.3917], ["O", 0.8165, 0.2484, 0.6768], ["O", 0.3145, 0.1726, 0.6606], ["Ba", 0.4356, 0.1694, 0.7206], ["O", 0.6298, 0.6407, 0.3733], ["Ba", 0.2724, 0.4753, 0.4347], ["B", 0.4777, 0.2168, 0.8156], ["O", 0.0087, 0.7568, 0.6551], ["O", 0.54, 0.4217, 0.5927], ["B", 0.5126, 0.9443, 0.7895], ["O", 0.6282, 0.9412, 0.7867], ["O", 0.3842, 0.0296, 0.907], ["N", 0.9045, 0.3652, 0.6077], ["O", 0.5281, 0.6907, 0.834], ["O", 0.0292, 0.556, 0.3924], ["Ba", 0.245, 0.0353, 0.8499], ["B", 0.6062, 0.6819, 0.6243], ["B", 0.4643, 0.9581, 0.5172], ["O", 0.1184, 0.126, 0.9858], ["O", 0.5609, 0.9135, 0.5045], ["O", 0.3653, 0.093, 0.4512], ["O", 0.6561, 0.9843, 0.6341], ["B", 0.6414, 0.8651, 0.9426], ["O", 0.7941, 0.7697, 0.4907], ["O", 0.0539, 0.5367, 0.5869], ["Ba", 0.2289, 0.7608, 0.7563], ["B", 0.1603, 0.008, 0.7107], ["B", 0.9185, 0.8436, 0.3941], ["O", 0.3493, 0.5161, 0.5435], ["O", 0.1256, 0.4648, 0.6742], ["O", 0.432, 0.2924, 0.9724]]}, "definitions": "The barrier for holes is the channel's valence edge less the insulator's, and that for electrons is the insulator's conduction edge less the channel's. By our own rule, the glass's valence edge passes over one filled level for every 20 anions, which in oxides usually puts it 0.2 to 0.7 eV under the highest, and with nitrogen can put it further. Its conduction edge passes over up to as many empty levels that are spread over fewer than ten atoms.", "run_times": ["r²SCAN and HSE06 on the channel's crystal in our DFT code (8 atoms): 26 s on 16 vCPUs (Intel Xeon).", "melt, quench and vibrations of the glass with PET-MAD, 6 runs (112 atoms): 2,874 to 3,070 s each on 4 vCPUs (AMD EPYC).", "r²SCAN relaxation of the glass in our DFT code, 6 runs (112 atoms): 888 to 1,437 s each on 16 vCPUs (Intel Xeon).", "levels of the glass in our DFT code, once with HSE06 and twice with dielectric-dependent PBE0, 6 runs (112 atoms): 399 to 1,462 s each on 16 vCPUs (Intel Xeon).", "melt and quench of the insulator on the channel with PET-MAD, 10 runs (233 atoms): 581 to 1,545 s each on 16 vCPUs (AMD EPYC, Intel Xeon).", "r²SCAN relaxation of the stack in our DFT code, 10 runs (233 atoms): 150 to 557 s each on 16 vCPUs (AMD EPYC, Intel Xeon)."]}